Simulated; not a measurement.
{"property": "binding of a point defect to a dislocation", "host": "AlAs", "host_structure": "zinc-blende", "dislocation": "90° Shockley partial", "burgers_vector": "1/6⟨112⟩, 2.32 Å long", "line": "⟨110⟩", "glide_plane": "{111}", "core": "As core", "form": "glide set, with the double-period reconstruction", "defect": "Al vacancy", "series": ["Substitutes for Al, and its vacancy, at the 90° Shockley partial (As core; double period) in AlAs, by defect", "Al vacancy at the dislocations of AlAs, by dislocation"], "definition": "The defect's energy in the perfect crystal less that at its best place found at the core, each over the same cell without it, so that a positive value means attraction. The defect is defined by the atoms added and removed, and may take any shape. The main value has the Fermi level at the middle of each method's own gap, and on each side the charge that HSE06 makes stable there, among those found. The cores' own bands keep their filling.", "cell": "A periodic cell of 576 atoms, 16.1 Å long along the line, has two straight dislocations of opposite sign, joined by a ribbon of intrinsic stacking fault. Each lies 20 Å from the nearest other, and the cell was strained to cancel its mean stress, except along the line. The two cores are chemically unlike, and can carry opposite charges, which shifts each one's electrostatic potential. One dislocation takes the defect.", "method": "Plane-wave PAW DFT in our DFT code, at 0 K, with no vibrations or spin–orbit coupling. Every run has a cutoff of 330 eV (the middle of its fade, and below the program's default for many elements), with our DFT code's larger frozen core for As, and Gaussian smearing of 0.01 eV. r²SCAN relaxed the structures, at its own lattice. The values in HSE06 and a dielectric-dependent r²SCAN hybrid (12.1% exact exchange, which is 1/ε∞ in r²SCAN) are single points on those. Each supercell's energy follows our DFT code's search for lower electronic states, magnetic ones included. The reference is a perfect supercell of 576 atoms with the same length along the line. Forces are under 0.02 eV/Å, at the k-point (¼, ¼, ¼). Charged cells have Kumagai and Oba's correction, with r²SCAN's static permittivity (a mean of 10.3), and the two cells are aligned by the potential at the atoms farthest from the cores. A charge counts only where our own test finds its carriers bound to the defect, and not spread through the cell or along a core. A carrier that only a hybrid's own relaxation would trap is missed.", "search": "At the core the learned potential PET-MAD made 65 relaxations, from unlike sites and from random leaps. At each charge of the main search another learned potential relaxed 45 starts. In 72 more in all, a neighbour had filled the vacancy. DFT relaxed 23 structures: the lowest of those and some sites picked for their strain or bonding, and at other charges its own lowest and some with a bond opened. The perfect crystal was searched likewise, with 21 in DFT.", "known_errors": "This kind of calculation missed its small check against measurements. In Si, r²SCAN binds neutral O 44% and neutral B 90% more strongly than measured, and neutral Au 53% more weakly, though measurements average over sites. A weaker check of sites, mostly against images of nitride alloys, passed with 9 of 10: in eight cases in GaN, AlN and diamond (four from one experiment) r²SCAN puts the solute on the observed side of the core, as its size alone would, and in GaN it picks the dislocation that gathers more Al, but not the one that gathers more Mg. Binding energies in other hosts, and the charge levels, are unchecked. In 15 repeats, a cell with 1.8 times the atoms changed r²SCAN's binding by 0.025 eV (3%) on average, and by up to 0.08 eV (20%) for a charged dopant in GaAs. In 5, a longer line changed it by 0.016 eV (1%) on average. In 29 random cases, two searches from different seeds, one twice as wide and neither with exchanges of atoms, gave main values within 0.05 eV in 25. For a vacancy and an interstitial in SiC they differed by 0.6 and 0.7 eV (19 and 66%). In 6 cases the energy at some charge differed by over 0.1 eV, so the other charges and the levels are less sure. On 67 bindings in 14 semiconductors, r²SCAN in VASP differed by 0.024 eV (2%) on average, and at most by 0.18 eV (43%), for Cu in InP. That leaves out five in which VASP ended in another spin state, and those in which it gave no value. In 58 tests of r²SCAN, PBEsol and RPBE on small cells, these settings gave forces within 0.5% of those at 600 eV with the default cores.", "doubts": ["A charged defect's binding here includes the electrostatic potential of a charged line, which depends on the distance to the other core, and in a real crystal on its screening."], "charge": {"at_the_core": -1, "in_the_perfect_crystal": -2}, "binding_energy_eV": {"r²SCAN": 1.97, "HSE06": 2.19, "dielectric-dependent r²SCAN hybrid": 2.07}, "agreement": "All find attraction. They span 0.22 eV, or 11% of their mean size.", "by_charge": {"+3": {"r²SCAN at the core": "not calculated", "r²SCAN in the perfect crystal": "1 As at 2.28 Å from the defect's middle, 0.0 μB"}, "+2": {"r²SCAN at the core": "not calculated", "r²SCAN in the perfect crystal": "1 As + 3 Al at 2.29–2.66 Å from the defect's middle, 1.0 μB"}, "+1": {"r²SCAN at the core": "changes the other dislocation's bonds, probably by passing carriers to it", "r²SCAN in the perfect crystal": "3 Al + 1 As at 2.18–2.37 Å from the defect's middle, 0.0 μB"}, "0": {"r²SCAN at the core": "leaves holes in a band", "r²SCAN in the perfect crystal": "4 As at 2.41–2.43 Å from the defect's middle, 3.0 μB"}, "−1": {"r²SCAN at the core": "2 As + 2 Al at 1.80–2.55 Å from the defect's middle, 0.0 μB", "r²SCAN in the perfect crystal": "4 As at 2.22–2.51 Å from the defect's middle, 2.0 μB", "binding_eV": {"r²SCAN": 2.03, "HSE06": 2.2}}, "−2": {"r²SCAN at the core": "2 As + 2 Al at 1.81–2.56 Å from the defect's middle, 1.0 μB", "r²SCAN in the perfect crystal": "4 As at 2.24–2.47 Å from the defect's middle, 1.0 μB", "binding_eV": {"r²SCAN": 1.63}}, "−3": {"r²SCAN at the core": "4 As at 2.08–2.50 Å from the defect's middle, 0.0 μB", "r²SCAN in the perfect crystal": "4 As at 2.24 Å from the defect's middle, 0.0 μB", "binding_eV": {"r²SCAN": 2.25, "HSE06": 2.27}}}, "charge_levels": {"about": "Transitions between the charges that count, in eV above the perfect crystal's valence edge, so with no shallow, hydrogen-like ones. HSE06 has only the charges that r²SCAN makes stable in or near its gap, at the core or in the crystal. The core's are given only within the window in which the clean core stays neutral, as judged by the clean array's bands and by opening a bond to trap two carriers. Here it's narrowed by a deeper trap, which separate runs found by relaxing a guest's charged form without the guest.", "r²SCAN": {"crystal's_gap": 1.81, "in_the_perfect_crystal": {"+3/+1": 0.27, "+1/0": 0.34, "0/−1": 0.56, "−1/−2": 0.85, "−2/−3": 1.19}, "window": [0.78, 0.96], "at_the_core": {"−1/−3": 0.91}, "binding_eV_with_the_Fermi_level_at_the_window's_ends": [2.03, 2.01]}, "HSE06": {"crystal's_gap": 2.09, "in_the_perfect_crystal": {"+3/+1": 0.5, "+1/−1": 0.79, "−1/−2": 1.03, "−2/−3": 1.37}, "window": [0.77, 1.23], "at_the_core": {"−1/−3": 1.17}, "binding_eV_with_the_Fermi_level_at_the_window's_ends": [2.17, 2.13]}}, "by_place": {"about": "r²SCAN's binding at each unlike place that it relaxed, with the charge −3 there and in the perfect crystal. A vacancy that hopped has no volume here.", "columns": ["x from the core's middle (Å)", "y", "the clean site's volume (% over the crystal's)", "nearest atoms", "binding (eV)"], "rows": [[-0.5, 0.6, 2.6, "4 As at 2.08–2.50 Å from the defect's middle", 2.25], [1.0, 0.6, 2.5, "4 As at 2.05–2.40 Å from the defect's middle", 2.19], [-3.6, 0.6, 4.8, "4 As at 2.11–2.48 Å from the defect's middle", 1.88], [-0.4, -0.4, null, "2 As + 2 Al at 1.78–2.59 Å from the defect's middle", 1.36], [-0.4, 0.4, 2.6, "2 As at 0.92–2.26 Å from the defect's middle", 1.35], [-11.3, -9.3, 0.0, "4 As at 2.22–2.26 Å from the defect's middle", 0.0, "between the dislocations"]]}, "structures_in_r²SCAN": {"about": "Of the main states. Atoms are given in Å from the middle of the defect, with z along the line, and at the core y normal to {111}. The crystal's nearest neighbours are 2.46 Å apart.", "clean_core": {"period_ang": 8.03, "in_8.03_ang_of_line": {"rings_of_3_4_5_or_7_atoms": {"5": 4, "7": 8}, "atoms_without_their_four_usual_neighbours": {"As bonded to 3 Al and 1 As": 4}}, "shortest_and_longest_bonds_ang": {"Al–As": [2.39, 2.56], "As–As": [2.51, 2.51]}, "least_and_greatest_bond_angle_deg": [94, 133]}, "at_the_core": {"ang_from_the_core's_middle": 0.6, "side": "level with its middle", "nearest_atoms": "2 As + 2 Al at 1.80–2.55 Å from the defect's middle", "moment_added_to_the_cell_muB": 0.0, "charge_correction_eV": 0.07, "atoms": ["As 0.11 0.09 -1.80", "Al 0.86 0.94 1.76", "As -1.81 0.10 1.35", "Al 0.50 -2.34 -0.90", "Al -3.15 0.98 -0.59", "As -2.21 -0.05 -2.62", "As 3.26 0.13 1.13", "Al -2.55 -2.29 1.33", "As 0.68 3.37 1.35", "As 1.57 -3.12 1.26", "As -1.68 -3.31 -0.69", "As 1.27 -0.10 -3.96", "As 1.17 -0.05 4.08", "Al -0.47 4.20 -0.77", "Al 0.71 -2.44 3.46", "As 0.71 3.33 -2.70"]}, "in_the_perfect_crystal": {"nearest_atoms": "4 As at 2.24–2.47 Å from the defect's middle", "ang_off_its_site": 0.0, "host_atoms_that_moved_over_0.3_bonds": 0, "moment_added_to_the_cell_muB": 1.0, "charge_correction_eV": 0.29, "atoms": ["As 0.03 2.23 0.04", "As -2.10 -0.77 0.04", "As 1.08 -0.77 -1.81", "As 1.16 -0.82 2.02", "Al -1.08 3.21 -1.88", "Al -3.39 -0.05 -1.88", "Al 0.07 -0.05 -3.89", "Al -1.10 3.26 1.91", "Al -3.44 -0.05 1.91", "Al 2.20 3.26 -0.01", "Al -2.34 -3.16 -0.01", "Al 3.37 -0.04 -2.04", "Al 1.16 -3.16 -2.04", "Al 3.45 0.02 1.96", "Al 1.13 -3.27 1.96", "Al -0.03 0.02 3.99"]}}, "run_times": ["r²SCAN relaxation of the host alone in the dipole's cell, with a search for lower electronic states, in our DFT code (576 atoms): 30 s on one H100.", "a search of a defect's sites and shapes, with the learned potential PET-MAD, 2 runs (576 atoms): 143 to 146 s each on 16 vCPUs (Intel Xeon).", "r²SCAN relaxation of the defect in the dipole's cell, with a search for lower electronic states, in our DFT code, 23 runs (575 atoms): 28 to 338 s each on one H100.", "relaxations with a learned potential, and not DFT, 21 runs (575 atoms): 3 to 12 s each on one shared H100.", "HSE06 single point of the defect in the dipole's cell, with a search for lower electronic states, in our DFT code, 2 runs (575 atoms): 48 to 50 s each on one H100.", "HSE06 single point of the host alone in the dipole's cell, with a search for lower electronic states, in our DFT code (576 atoms): 49 s on one H100.", "r²SCAN relaxation of carriers that the clean core traps, in the dipole's cell, with a search for lower electronic states, in our DFT code, 2 runs (576 atoms): 32 to 213 s each on one H100.", "HSE06 single point of carriers that the clean core traps, in the dipole's cell, with a search for lower electronic states, in our DFT code (576 atoms): 50 s on one H100.", "dielectric-dependent r²SCAN hybrid single point of the defect in the dipole's cell, with a search for lower electronic states, in our DFT code (575 atoms): 66 s on one H100.", "dielectric-dependent r²SCAN hybrid single point of the host alone in the dipole's cell, with a search for lower electronic states, in our DFT code (576 atoms): 77 s on one H100.", "r²SCAN relaxation of the host alone in the perfect supercell, with a search for lower electronic states, in our DFT code (576 atoms): 24 s on one H100.", "r²SCAN relaxation of the defect in the perfect supercell, with a search for lower electronic states, in our DFT code, 21 runs (575 atoms): 27 to 171 s each on one H100.", "HSE06 single point of the defect in the perfect supercell, with a search for lower electronic states, in our DFT code, 6 runs (575 atoms): 46 to 97 s each on one H100.", "HSE06 single point of the host alone in the perfect supercell, with a search for lower electronic states, in our DFT code (576 atoms): 50 s on one H100.", "dielectric-dependent r²SCAN hybrid single point of the defect in the perfect supercell, with a search for lower electronic states, in our DFT code (575 atoms): 65 s on one H100.", "dielectric-dependent r²SCAN hybrid single point of the host alone in the perfect supercell, with a search for lower electronic states, in our DFT code (576 atoms): 72 s on one H100."]}